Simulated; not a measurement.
{"formula": "RbYO2", "space_group": "R-3m", "property": "point defect", "of": {"defect": "C on O's site"}, "method": {"name": "HSE06 supercell at one k-point, with the atoms held where r²SCAN left them after a search in PBEsol, and corrected for its size", "program": "VASP 6.6.1, with our DFT code for the band gap and the permittivities, and pydefect 0.10.1 for the correction"}, "notes": ["Charges from +4 to −2 were calculated, in a supercell of 48 atoms whose images lie 9.7 Å apart. There, at one mean-value k-point, away from Γ, VASP relaxed 26 defect structures with PBEsol, and then, with r²SCAN, the best at each charge that the defect held. A relaxation stops, often at its first step in the second functional, once it is predicted to gain under 4 meV more in the first or 8 meV in the second, and that gain is counted. One that runs out of steps may have up to 50 meV left. The size correction (after Kumagai and Oba) uses a static permittivity of 9.9 to 16.1 by axis.", "The remaining notes are on the crystal's structure and ground state.", "The gap in r²SCAN is typically 20 to 30% too narrow, by our tests."], "caution": "Some of these results are doubtful; see the notes after them.", "structure": {"cell": {"a": 3.482, "c": 19.517}, "sites": [["Rb", "3a", 0, 0, 0], ["Y", "3b", 0, 0, 0.5], ["O", "6c", 0, 0, 0.2253]], "relaxed_in": "r²SCAN", "starting_structure": "a calculated one from the Materials Project"}, "values": {"host_band_gap_eV": 5.16, "stable_charges": [4, 0, -1, -2], "further_charges_may_be_stable": true, "transition_levels": [{"charges": "+4/0", "above_valence_band_eV": 2.38, "below_conduction_band_eV": 2.78}, {"charges": "0/-1", "above_valence_band_eV": 3.49, "below_conduction_band_eV": 1.67}, {"charges": "-1/-2", "above_valence_band_eV": 4.2, "below_conduction_band_eV": 0.96}]}, "ground_state": {"method": "r²SCAN", "program": "our DFT code", "energy_above_hull_meV_per_atom": 0, "magnetic_order": "none"}, "notes_on_the_results": {"notes": ["VASP then ran HSE06 on eight of the defect's structures and on the perfect cell, with the atoms held. Those are the states that were stable in r²SCAN or might become so, and the hybrid hasn't tested any other charge. The valence-band top is the perfect cell's highest level, moved by r²SCAN's step from its k-point to the true top, and the gap of 5.2 eV is HSE06's by our DFT code.", "As the Fermi level rises through the gap, the defect's charge goes from +4 to 0, then −1, then −2. (+4/0) lies 2.38 eV above the valence-band top and 2.78 eV below the conduction-band bottom. It takes more than one electron at once (negative U), and there the charge +3 lies 0.79 eV higher, +2 lies 0.70 eV higher and +1 lies 0.44 eV higher. (0/−1) lies 3.49 eV above the valence-band top and 1.67 eV below the conduction-band bottom. (−1/−2) lies 4.20 eV above the valence-band top and 0.96 eV below the conduction-band bottom.", "Counting from the valence-band top, the study from r²SCAN's energies, in the same gap, has (+4/0) at 2.21 eV; (0/−1) at 3.47 eV; (−1/−2) at 4.20 eV.", "At a charge of −2, it has 3 Y at 2.29 Å and 3 Rb at 2.91 Å, where O had 3 Y at 2.31 Å and 3 Rb at 2.91 Å. At a charge of −1, with one unpaired electron and 77% of the atoms' spin on one C and one Y, it has 3 Y at 2.30 to 2.41 Å and 3 Rb at 2.85 to 2.92 Å, where O had 3 Y at 2.31 Å and 3 Rb at 2.91 Å. At a charge of 0, with two unpaired electrons and 61% of the atoms' spin on one C, it has 3 Y at 2.49 Å and 3 Rb at 2.84 to 2.91 Å, where O had 3 Y at 2.31 Å and 3 Rb at 2.91 Å. At a charge of +4, it has 3 O at 1.44 Å and 3 Y at 2.44 Å, where O had 3 Y at 2.31 Å and 3 Rb at 2.91 Å (of which 3 Rb are now 4.52 to 4.55 Å away), and lies 1.9 Å off the site.", "No charge more positive than +4 was calculated, though it may reach one, so a level may be missing. Each charge's spin was chosen at a k-point that splits degenerate levels, and in PBEsol unless another came close there, so a higher one may be the true one. Only the nearest neighbours are listed, so longer bonds may be left out.", "HSE06 often makes so wide a gap too narrow, by a few tenths of an eV or, in the widest, by over 2 eV, so levels may lie further from one edge or both than is given, and one just inside the true gap may be missed.", "Another form of this crystal is 2 meV per atom lower, so this one may be unstable to a distortion that this supercell can't hold."], "on_the_method": {"known_error": "Only two deep acceptors' levels were checked, which were 0.06 and 0.13 eV deeper than measured."}}, "run_times": {"this_property": ["Our DFT code, r²SCAN single point (4 atoms, 196 k-points): 5 s on 4 vCPUs (AMD EPYC).", "Our DFT code, HSE06 single point with band energies (4 atoms, 81 k-points, bands at 2 k-points): 13 s on 16 vCPUs (AMD EPYC).", "Our DFT code, r²SCAN single point with band energies (4 atoms, 432 k-points, bands at 4 k-points): 6 s on 4 vCPUs (AMD EPYC).", "Our DFT code, r²SCAN DFPT Γ-point phonons, permittivity and Born charges with their ground state (4 atoms, 196 k-points, further k-points of its own for the field's response): 11 s on 4 vCPUs (AMD EPYC 9R45).", "pydefect, finite-size charge corrections, 39 runs: 2 to 3 s each on 4 vCPUs, summing to 85 s.", "Its runs, timed or not, include those on the perfect crystal, and the semilocal search for the defect's structures."]}}